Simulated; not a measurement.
{"formula": "Ca2Al2Sn2O9", "space_group": "Pbcn", "property": "point defect", "of": {"defect": "Sb on Sn's site"}, "method": {"name": "r²SCAN supercell at one k-point, searched from several starting structures in PBEsol, relaxed in VASP, given its energies by single points in our DFT code, corrected for its size, and set against HSE06's band edges", "program": "VASP 6.6.1 for the supercells' structures, with our DFT code for their energies, our DFT code for the band edges and the permittivity, and pydefect 0.10.1 for the correction", "known_error": "Twenty donors' levels were 0.15 eV from measured ones on average, but the seven deeper than 0.1 eV were 0.4 off and the worst 1.4; formation energies were 0.5 eV off for Schottky and Frenkel pairs, nearly all in halides, and a like calculation of neutral oxygen vacancies was 0.8 eV off. All those tests but the oxygen vacancies' had VASP's energies for the supercells, and not our DFT code's. The cells weren't relaxed again in our DFT code, which would usually change the energies only slightly."}, "notes": ["Charges from +1 to −1 were calculated, in a supercell of 120 atoms whose images lie 10.5 Å apart. There, at one mean-value k-point, away from Γ, VASP relaxed eleven defect structures with PBEsol, and then, with r²SCAN, the best at each charge that the defect held. A relaxation stops, often at its first step in the second functional, once it is predicted to gain under 4 meV more in the first or 8 meV in the second, and that gain is counted. One that runs out of steps may have up to 50 meV left. The size correction (after Kumagai and Oba) uses a static permittivity of 9.0 to 9.9 by axis.", "The remaining notes are on the crystal's structure and ground state.", "The gap in r²SCAN is typically 20 to 30% too narrow, by our tests."], "caution": "Some of these results are doubtful; see the notes after them.", "structure": {"cell": {"a": 8.995, "b": 5.5, "c": 14.914}, "sites": [["Ca", "8d", 0.0669, 0.1376, 0.1459], ["Al", "8d", 0.1568, 0.3093, 0.5286], ["Sn", "8d", 0.1554, 0.3661, 0.834], ["O", "4c", 0, 0.4732, 0.25], ["O", "8d", 0.0146, 0.2279, 0.9259], ["O", "8d", 0.1618, 0.3089, 0.4095], ["O", "8d", 0.1674, 0.0353, 0.7723], ["O", "8d", 0.2271, 0.4199, 0.0717]], "relaxed_in": "r²SCAN", "starting_structure": "a measured one from the Crystallography Open Database"}, "values": {"host_band_gap_eV": 4.84, "stable_charges": null, "transition_levels": [{"charges": "+1/0", "above_valence_band_eV": null, "below_conduction_band_eV": null}, {"charges": "0/-1", "above_valence_band_eV": null, "below_conduction_band_eV": null}], "formation_energy_with_fermi_level_at_valence_band_top_eV": {"+1": -3.0, "0": null, "-1": 5.44}, "formation_energy_with_fermi_level_in_mid_gap_eV": -0.58, "growth_for_these_energies": {"favours_the_defect": "most", "chemical_potentials_from_elements_at_0_K_eV": {"Sb": 0.0, "Sn": -0.91}, "in_equilibrium_with": ["elemental Sb", "solid Al₂O₃ from the Materials Project", "solid CaAl₂O₄ from the Materials Project", "solid Ca₂Sb₂O₇ from the Materials Project"]}, "unpaired_electrons": {"+1": 0, "0": 1, "-1": 0}}, "ground_state": {"method": "r²SCAN", "program": "our DFT code", "energy_above_hull_meV_per_atom": 0, "magnetic_order": "none"}, "notes_on_the_results": {"notes": ["Aligned by the mean electrostatic potential, HSE06's valence-band top lies 0.83 eV below r²SCAN's, and its conduction-band bottom 0.21 eV above r²SCAN's, whose gap is 3.79 eV with the supercell's settings. These values leave out spin–orbit coupling, which hardly changes the ground state's gap. Unless it is said below, a deep level stays put while those edges move, so its depth changes by that edge's shift.", "The formation energies and levels are from single points in our DFT code with r²SCAN, at the same k-point, on the structures that VASP relaxed: the perfect cell's and the defect's at charges of +1, 0 and −1, and also as the trapped electron distorts it. The elements' energies are our DFT code's too, as the chemical potentials are. The structures, the spins, the orbitals that decide which states count and the relaxation that follows a capture are VASP's. So are r²SCAN's own gap and band edges above.", "The charges' crossing (+1/−1) lies 4.22 eV above the valence-band top.", "At a charge of +1, it has 6 O at 1.94 to 2.11 Å, where Sn had 6 O at 2.02 to 2.21 Å. At a charge of −1, it has 6 O at 2.15 to 2.39 Å, where Sn had 6 O at 2.02 to 2.21 Å. At a charge of 0 the defect has the localised electron. 31% of its orbital is on one Sb, with 57% in all on six O nearby. The Sb's 6 bonds to O, of 1.94 to 2.11 Å, lengthen by between 0.10 and 0.17 Å.", "The following capture's numbers are only for information, and aren't settled, since the energy of one of its two charges isn't. At a charge of 0 the defect can capture a hole from the valence-band top, which frees 3.71 eV. The atoms then move, by 1.9 amu^½ Å in mass-weighted distance, and give 1.43 eV to phonons, so the emission peaks at 2.29 eV. Of that relaxation, 0.30 eV is the correction for the cell's size, mostly for the ions' polarisation beyond it. The motion and its forces are only those within the cell. By the forces that set off that motion, the phonons' mean energy is 69 meV, and so the Huang–Rhys factor is 21. That makes the band 0.74 eV wide at half its height in the cold, and 0.79 eV at 300 K. The two states' parabolas cross 0.92 eV up, which is the classical barrier to capture without light. Any error in HSE06's gap passes into these energies.", "At a charge of 0 the electron is loosely trapped. In our tests such ones came out up to 1.1 eV deeper than in HSE06, so that charge's energy and levels aren't settled.", "These numbers aren't settled, and are only for information. The charges that came out stable are +1, 0 and −1. With the Fermi level at the valence-band top, the formation energy came out at 0.72 eV at a charge of 0. A localised carrier's energy is from an orbital of the distorted cell without it, and moves with its band edge from r²SCAN to HSE06. Counted from the valence-band top, the runs put the level (+1/0) at 3.71 eV and the level (0/−1) at 4.72 eV.", "O₂ is taken as no richer than at 1000 K and 1 bar, and all else is at 0 K. With the Fermi level less than 3.00 eV above the valence-band top its energy is below zero, so it would form until it had pushed the Fermi level back.", "Only the nearest neighbours are listed, so longer bonds may be left out. HSE06 often makes so wide a gap too narrow, by a few tenths of an eV or, in the widest, by over 2 eV, so levels may lie further from one edge or both than is given, and one just inside the true gap may be missed. The edges' error also passes into the formation energies of charged states, and of those with a shallow or localised carrier."]}, "run_times": {"this_property": ["Our DFT code, HSE06 single point with band energies (60 atoms, 8 k-points, bands at 1 k-point): 2.9 min on 32 vCPUs (Intel Xeon).", "Our DFT code, r²SCAN single point with band energies (60 atoms, 30 k-points, bands at 4 k-points): 17 s on 16 vCPUs (Intel Xeon).", "Our DFT code, r²SCAN DFPT Γ-point phonons, permittivity and Born charges with their ground state (60 atoms, 12 k-points, further k-points of its own for the field's response): 10 s on one H100 GPU.", "pydefect, finite-size charge corrections, 16 runs: 2 to 5 s each on 4 vCPUs (AMD EPYC), summing to 43 s.", "Our DFT code, r²SCAN single point, 5 runs (120 atoms, 1 k-point): from 42 s to 1.8 min (spin-polarised) on 4 vCPUs (Intel Xeon), summing to 5.4 min.", "Our DFT code, r²SCAN single point with band energies (60 atoms, 30 k-points, bands at 12 k-points): 85 s on 4 vCPUs (Intel Xeon).", "Its runs, timed or not, include those on the perfect crystal, and any on an element, but not those behind its hull of competing phases."]}}